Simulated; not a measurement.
{"formula": "LiC2O2", "space_group": "C2/m", "property": "point defect", "of": {"defect": "C vacancy", "site": ["C", "4i", 0.3603, 0, 0.334]}, "method": {"name": "DD-RSH-CAM supercell at one k-point, with the atoms held where r²SCAN left them after a search in PBEsol, and corrected for its size", "program": "VASP 6.6.1, with our DFT code for the band gap and the permittivities, and pydefect 0.10.1 for the correction"}, "notes": ["Only the nearest neighbours are listed, so longer bonds may be left out.", "The remaining notes are on the crystal's structure and ground state.", "The gap in r²SCAN is typically 20 to 30% too narrow, by our tests."], "caution": "Some of these results are doubtful; see the notes after them.", "values": {"host_band_gap_eV": 5.56, "stable_charges": [1, 0, -1, -2], "transition_levels": [{"charges": "+1/0", "above_valence_band_eV": 2.28, "below_conduction_band_eV": 3.27}, {"charges": "0/-1", "above_valence_band_eV": 4.09, "below_conduction_band_eV": 1.46}, {"charges": "-1/-2", "above_valence_band_eV": 4.91, "below_conduction_band_eV": 0.65}]}, "structure": {"cell": {"a": 7.126, "b": 9.53, "c": 3.294, "beta": 101.2}, "sites": [["Li", "4g", 0, 0.1459, 0], ["C", "4h", 0, 0.3914, 0.5], ["C", "4i", 0.3603, 0, 0.334], ["O", "4h", 0, 0.2597, 0.5], ["O", "4i", 0.1925, 0, 0.1342]], "relaxed_in": "r²SCAN", "starting_structure": "a calculated one from the Materials Project"}, "ground_state": {"method": "r²SCAN", "program": "our DFT code", "energy_above_hull_meV_per_atom": 294, "magnetic_order": "none"}, "notes_on_the_results": {"notes": ["Charges from +2 to −2 were calculated, in a supercell of 80 atoms whose images lie 9.5 Å apart. There, at one mean-value k-point, away from Γ, VASP relaxed 17 defect structures with PBEsol, and then, with r²SCAN, the best at each charge that the defect held. A relaxation stops, often at its first step in the second functional, once it is predicted to gain under 4 meV more in the first or 8 meV in the second, and that gain is counted. One that runs out of steps may have up to 50 meV left. The size correction (after Kumagai and Oba) uses a static permittivity of 3.7 to 6.2 by axis. Of two sites it is on the one that is lowest at a charge of 0, by 0.10 eV in PBEsol. Its other charges were started only there, and on another site its levels may differ.", "VASP then ran DD-RSH-CAM on five of the defect's structures and on the perfect cell, with the atoms held. Those are the states that were stable in r²SCAN or might become so, and the hybrid hasn't tested any other charge. The valence-band top is the perfect cell's highest level, moved by r²SCAN's step from its k-point to the true top, and the gap of 5.6 eV is DD-RSH-CAM's by our DFT code. DD-RSH-CAM's share of exact exchange falls from 100% at short range to 36% at long range, which is the inverse of the crystal's electronic permittivity, and is half way between at 0.4 Å.", "As the Fermi level rises through the gap, the defect's charge goes from +1 to 0, then −1, then −2. (+1/0) lies 2.28 eV above the valence-band top and 3.27 eV below the conduction-band bottom. (0/−1) lies 4.09 eV above the valence-band top and 1.46 eV below the conduction-band bottom. (−1/−2) lies 4.91 eV above the valence-band top and 0.65 eV below the conduction-band bottom.", "Counting from the valence-band top, the study from r²SCAN's energies, in HSE06's gap of 3.7 eV, has (+1/0) at 0.77 eV; (0/−1) at 2.84 eV. That puts (+1/0) 2.93 eV and (0/−1) 0.85 eV below HSE06's conduction-band bottom.", "At a charge of 0, its nearest O (at first 1.25 Å away) moves about 0.5 Å inwards, and its 2 nearest C (at first 1.47 Å away) move by up to 0.3 Å outwards and 0.4 Å inwards, and one C and one O have formed a bond of 1.28 Å. At a charge of −1, with one unpaired electron and 88% of the atoms' spin on one C and one O, its nearest O (at first 1.25 Å away) moves about 0.3 Å inwards, and its 2 nearest C (at first 1.47 Å away) move by up to 0.3 Å outwards and 0.5 Å inwards, and one C and one O have formed a bond of 1.29 Å. At a charge of +1, with one unpaired electron and 74% of the atoms' spin on two O and one C, one O atom nearby moves 1.3 Å, into the empty site, and then has 2 C at 1.44 Å. At a charge of −2, one Li atom nearby moves 1.3 Å towards the site, and then has 2 O at 1.96 to 2.24 Å and 1 C at 2.22 Å, while one other Li atom moves 1.0 Å towards the site, and one C and one O have formed a bond of 1.30 Å.", "At a charge of +2, DD-RSH-CAM leaves a force of 2.3 eV/Å, net of any in the perfect cell, on an atom of a localised state that misses being stable by 0.06 eV, so that state might gain up to some tenths of an eV by relaxing.", "In the study in r²SCAN, the last electron at a charge of −2 is bound hardly more deeply, if at all, than one that traps itself in the perfect crystal, which gains 0.49 eV with its self-interaction avoided. So it may belong or pass to the host, and that charge may not be stable. In our tests on nine oxides of Zn, Cd or main-group metals, DD-RSH-CAM's gap was always wider than the measured one, by 0.7 eV on average. So this gap may be too wide, and levels may lie nearer one edge or both than is given."], "on_the_method": {"known_error": "This sort of defect wasn't checked systematically, but donors' levels deeper than 0.1 eV were 0.4 eV from measured ones on average, and anion vacancies' 0.2 eV."}}, "run_times": {"this_property": ["Our DFT code, r²SCAN DFPT permittivity and Born charges with their ground state (10 atoms, 144 k-points, further k-points of its own for the field's response): 8 s on 16 vCPUs (Intel Xeon).", "Our DFT code, RPA@r²SCAN dielectric matrix at one q-point with its ground state (10 atoms, 5 k-points, 985 empty bands, 150 eV screening cutoff): 9 s on 16 vCPUs (Intel Xeon).", "Our DFT code, DD-RSH-CAM single point (10 atoms, 96 k-points): 28 s on 16 vCPUs (Intel Xeon).", "Our DFT code, DD-RSH-CAM's screened stand-in single point with band energies (10 atoms, 96 k-points, bands at 2 k-points): 61 s on 16 vCPUs (Intel Xeon).", "Our DFT code, r²SCAN single point (10 atoms, 96 k-points): 6 s on 4 vCPUs (Intel Xeon).", "Our DFT code, HSE06 single point with band energies (10 atoms, 96 k-points, bands at 2 k-points): 62 s on 16 vCPUs (Intel Xeon).", "Our DFT code, r²SCAN single point with band energies (10 atoms, 175 k-points, bands at 4 k-points): 7 s on 4 vCPUs (Intel Xeon).", "Our DFT code, r²SCAN DFPT Γ-point phonons, permittivity and Born charges with their ground state (10 atoms, 144 k-points, further k-points of its own for the field's response): 14 s on 16 vCPUs (Intel Xeon).", "pydefect, finite-size charge corrections, 20 runs: 2 to 3 s each on 4 vCPUs, summing to 48 s.", "Its runs, timed or not, include those on the perfect crystal, and the semilocal search for the defect's structures."]}}